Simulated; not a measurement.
{"material": "amorphous Nb₄₈Hf₂₆Y₂₀Zr₆ oxide", "nominal_atomic_percent": {"Hf": 8.28, "Nb": 15.29, "O": 68.15, "Y": 6.37, "Zr": 1.91}, "how_its_cells_were_made": "The learned potential PET-MAD-S 1.6 cooled 6 melts of about 102 atoms (starting temperature 3600 to 4500 K) at 79 to 99 K/ps, with its pressure corrected to DFT's, to 45% of their starting temperature, and then to 300 K in a few ps. VASP, in r²SCAN+rVV10 without spin, then relaxed each glass's atoms and volume at 0 K. Springs kept the hot anions from pairing. So fast a quench leaves more disorder than a real glass has, and the composition may really crystallise or unmix.", "cell": "Number 6 of 6. One cell's values scatter about the glass's.", "atoms_in_the_cell": {"Hf": 8, "Nb": 15, "O": 68, "Y": 7, "Zr": 2}, "structure": {"method": "A learned potential's quench, last relaxed in r²SCAN+rVV10 by our DFT code.", "cubic_cell_side_angstrom": 10.912, "positions_angstrom": {"Hf": [[9.35, 6.1, 0.57], [6.09, 5.18, 10.0], [5.99, 2.05, 10.47], [9.37, 9.14, 6.93], [8.76, 4.02, 8.53], [0.79, 1.04, 1.84], [7.99, 3.79, 3.65], [4.92, 5.0, 2.14]], "Nb": [[9.2, 2.57, 0.37], [3.64, 3.66, 8.14], [2.94, 6.42, 10.64], [3.53, 0.11, 0.65], [9.61, 9.36, 0.96], [3.25, 8.08, 2.99], [1.19, 4.24, 1.3], [7.55, 7.16, 3.37], [6.12, 2.44, 6.83], [0.31, 9.75, 4.2], [0.6, 3.01, 4.79], [4.38, 10.9, 8.56], [6.79, 7.15, 7.51], [7.49, 0.29, 2.17], [10.2, 6.22, 5.81]], "O": [[5.43, 0.84, 1.19], [6.98, 3.3, 5.3], [10.49, 7.98, 5.22], [7.66, 9.65, 0.69], [1.52, 8.3, 3.59], [1.45, 5.21, 10.32], [6.09, 0.73, 8.77], [10.2, 4.48, 7.13], [9.66, 10.27, 5.24], [0.81, 0.73, 3.94], [4.37, 9.57, 7.27], [7.17, 2.1, 2.92], [5.54, 6.95, 6.27], [5.89, 7.25, 9.18], [4.09, 1.69, 7.35], [5.57, 3.25, 8.76], [6.73, 5.31, 3.11], [0.26, 9.94, 2.16], [2.48, 2.79, 5.25], [7.2, 5.29, 8.2], [7.63, 3.59, 10.21], [4.02, 4.97, 9.49], [2.99, 4.62, 1.34], [0.75, 6.65, 7.15], [0.46, 2.67, 0.45], [8.82, 10.11, 2.8], [7.52, 8.25, 4.8], [0.33, 1.78, 6.28], [9.93, 5.21, 9.73], [4.41, 9.78, 10.13], [1.55, 9.91, 5.63], [3.95, 1.43, 10.12], [10.01, 7.89, 10.82], [3.74, 6.24, 3.35], [3.97, 0.4, 4.95], [10.08, 10.71, 10.74], [8.91, 5.63, 4.48], [7.89, 2.53, 7.52], [8.88, 6.96, 7.03], [9.61, 2.87, 4.47], [4.03, 8.65, 4.51], [2.72, 5.1, 7.23], [9.81, 2.42, 9.44], [2.92, 1.16, 2.15], [3.95, 9.42, 1.73], [1.87, 3.13, 8.51], [8.94, 4.09, 1.54], [4.49, 3.68, 3.53], [0.09, 9.2, 8.07], [1.05, 3.05, 2.87], [6.24, 10.6, 3.39], [5.53, 3.78, 0.63], [4.8, 6.38, 0.49], [7.41, 6.3, 0.2], [2.7, 7.5, 9.2], [9.25, 0.09, 7.69], [0.15, 5.64, 1.73], [7.32, 8.98, 7.34], [0.77, 4.89, 4.98], [8.99, 7.47, 2.22], [2.4, 7.4, 1.15], [7.73, 1.31, 0.32], [6.1, 7.77, 2.45], [9.65, 1.48, 1.89], [6.53, 0.82, 5.97], [1.73, 0.14, 0.14], [4.78, 3.88, 6.47], [2.29, 0.0, 8.05]], "Y": [[4.82, 1.54, 3.35], [5.74, 9.61, 5.43], [2.03, 8.58, 7.43], [0.15, 0.45, 8.88], [8.91, 1.31, 5.96], [5.92, 8.34, 0.29], [3.39, 4.85, 5.09]], "Zr": [[2.46, 0.86, 6.07], [0.88, 5.01, 8.34]]}}, "density": {"method": "The volume that VASP's r²SCAN+rVV10 gave after the learned potential's quench.", "known_error": "It was 4% from the measured density (root mean square) in 45 oxide glasses and dense films.", "g_per_cm3": 6.03}, "thermal_conductivity": {"method": "Calculated by the harmonic theory of Allen and Feldman, in r²SCAN+rVV10 without spin, by our plane-wave PAW DFT code. That relaxed the cell's atoms again at its volume, to 0.003 eV/Å, and found its force constants by perturbation theory, at 500 eV and Γ. They were interpolated to 4×4×4 wavevectors, with the long-ranged forces of the Born charges. A mode's diffusivity sums its couplings to the others by the heat flux, and we gave that sum's delta function a Gaussian's standard deviation of 1.1 meV, which is four spacings of the lower half of the modes. The modes have Bose–Einstein statistics, and the structure is frozen at every temperature. Anharmonicity, the long free paths of sound waves, any electrons' heat and a film's interfaces are left out.", "known_error": "It usually reads low, and it failed its check on films. For about 55 bulk oxide glasses at room temperature, it gave a median 0.8 of the measured value, and 0.65 to 1.1 for eight in ten. About a quarter of those were measured as diffusivities, which we multiplied by our own heat capacities. For 19 oxide and nitride films the median was 0.8 too, but that range was 0.5 to 1.6, and it predicted the changes between one laboratory's films no better than assuming none. In–Zn and In–Ga–Zn oxides read 0.45 to 0.75, and no oxide of Hf or Zr could be checked. Other temperatures are nearly unchecked, and the cold values can be much lower still, as Si₃N₄'s was at 100 K.", "cautions": ["Some of these results are doubtful; see the notes after them."], "at_300_k_w_per_m_k": 0.829, "along_x_y_and_z_at_300_k_w_per_m_k": [0.874, 0.803, 0.811], "by_temperature_w_per_m_k": {"100 K": 0.415, "150 K": 0.572, "200 K": 0.687, "250 K": 0.769, "300 K": 0.829, "400 K": 0.905, "500 K": 0.948, "600 K": 0.973}, "notes_on_the_results": {"cautions": ["In this cell, some interpolated modes away from Γ are imaginary, and are left out."]}}, "dielectric_response": {"method": "Perturbation theory in r²SCAN+rVV10 by our DFT code, on a shifted 2×2×2 mesh, with the ions' part from the harmonic modes at Γ. One soft mode can dominate that part in a cell.", "known_error": "These weren't themselves checked against measurements. In 356 oxide cells both constants were a median 2% above those of a method in VASP, whose static constant erred by about 25% against measured oxides. That one was 1.6 to 1.8 times too high for five of nine films with much La or Zr, and only 0.4 to 0.6 of the four highest measured constants, those of Nb₂O₅, SrTa₂O₆, LaLuO₃ and a bismuth borate.", "electronic_dielectric_constant": 4.51, "static_dielectric_constant": 24.1, "mean_born_charges_e": {"Hf": 5.23, "Nb": 5.71, "O": -2.46, "Y": 4.23, "Zr": 4.96}}, "run_times": ["r²SCAN+rVV10 relaxation, perturbation theory with a field and Allen–Feldman sums in our DFT code (100 atoms): 635 s on 16 vCPUs (AMD EPYC)."]}